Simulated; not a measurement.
{"title": "A matched pair for the selective deposition of Co: CoCp₂, with no inhibitor, on Cu(111) and on SiO₂", "precursor": "CoCp₂ [bis(cyclopentadienyl)cobalt]", "co-reactant": "H₂ [hydrogen]", "series": ["Selective deposition: CoCp₂ [bis(cyclopentadienyl)cobalt], with no inhibitor, on two surfaces. The first is each member in turn, and the second is amorphous SiO₂ with 4.1 OH per nm²", "Selective deposition: each precursor, with no inhibitor, on two surfaces. The first is bare Cu(111), and the second is amorphous SiO₂ with 4.1 OH per nm²", "Selective deposition: CoCp₂ [bis(cyclopentadienyl)cobalt], with no inhibitor, on two surfaces. The first is bare Cu(111), and the second is each member in turn"], "method": "Plane-wave PAW DFT, on periodic slabs. Learned potentials quenched any glass and proposed the poses and paths, and r²SCAN+rVV10 refined the lowest, so it gives the structures, bond lengths and charges. The other functionals' energies are single points on those structures, with hybrids only where the slab has a gap. A lower pose or path may exist, and only a few sorts of first reaction were searched.", "known_errors": "Such calculations failed our test of whether they predict a measured selectivity. A kinetic rule, which we fixed beforehand, turned their energies into a call of growth on one surface, on the other, or with no selectivity. It was right for 22 of 50 published cases (44%), where always saying “no selectivity” is right for 25. Of the 25 selective cases it got 6 and had 3 backwards, and it called 9 of the other 25 selective. Where all the functionals agreed it was right for 19 of 38. On 24 further cases it got 11, as does that same guess. This tests the slabs, the energies and that rule together, and says nothing of any one energy's accuracy. The simpler comparisons of rates that are given here weren't tested themselves, and neither they nor the methods' agreement should be read as a forecast of whether or where a film grows. Each surface is one small, ideal patch, which is taken to stay as it is. A rate is that of the most reactive site that was found, however scarce, so a face with few such sites can seem as reactive as one with many. Steps, grain boundaries, dirt, later reactions, the precursor's decomposition in the gas and the growth of nuclei are left out, so a ratio of first steps' rates isn't a film's selectivity. This method's transition states missed our check against measurements: r²SCAN+rVV10 put 18 of 19, mostly of small molecules on silicon and metals, lower against the gas than experiments do, and was off by 0.38 eV on average (76% of their mean size, or 3.7 decades in a rate at 250 °C), and rev-vdW-DF2 by 0.30 eV (59%). A second check judged r²SCAN+rVV10's mean errors by pass marks that we fixed beforehand. Its measurements are mostly of small molecules, and its desorptions mostly of weakly bound ones, near 200 K. The 55 free-energy barriers to desorption from metals were 22% off, mostly too high, which passes, but is no better than guessing one value for all (rev-vdW-DF2 was 30% off, mostly too low, and misses). Without Au and Ag r²SCAN+rVV10's error is 32%, which would miss. The 31 on bare oxides and graphite were 18% off, which passes (rev-vdW-DF2 was 29% off, and misses). The 20 prefactors of desorption were 1.5 decades off, mostly too high, which only just passes, but is no better than guessing one value for all. The 16 free-energy barriers to a first reaction on metals were 26% off, mostly too low, which misses (rev-vdW-DF2 was 26% off, mostly too low, and misses). The 14 free-energy barriers to a layer's decomposition on metals were 51% off, mostly too high, which misses, and is no better than guessing one value for all (rev-vdW-DF2 was 50% off, and misses). The worst was four times too high, in a perfect layer that left its fragments no free site, and 3 more layers gave no value. The 10 chances that a precursor reacts at a collision were 4.2 decades off, too high in 8, which misses, and is no better than guessing one value for all (rev-vdW-DF2 was 4.0 decades off, too high in 8, and misses). About half of those references are our estimates from the dose that saturates a face, whereas the calculation is for its best site. The 12 chances that H₂ or CH₄ reacts at a collision with a metal were 1.6 decades off, too high in 12, which passes (rev-vdW-DF2 was 1.0 decades off, too high in 10, and passes). The 43 full layers' densities were 27% off, which misses. On metals the outcome was right for 42 of 43 molecules that react on heating, and 18 of 27 that leave whole, which misses. Another 5 of its slowest cases hadn't ended. No rate was checked for a precursor of Mo, Ru or Hf, on a native oxide, or for any precursor on a layer. The SiO₂ slab isn't in its lowest form. The values here count from the slab as it was prepared, unless they say otherwise.", "definitions": "Energies are electronic ones, in eV, with no zero-point term. A binding energy, a top and a reaction energy count from the surface and the molecule apart, and are negative where they lie lower. A reaction's top is its highest saddle, or what stands in for one, and its products may lie higher still. Its barrier is that top above the whole molecule's bound state, as it's given. No barrier was searched between that state and the gas or a path's start, so the desorption barrier is taken as the binding's size. A reaction's values are those of the site where its path was followed, and its product may lie lower at another. A table of the fastest reaction's rates takes each method's own fastest at each temperature. A star marks what is bound to the surface, and ·H a molecule or ligand that has taken up a hydrogen.", "rates": {"about": "Rates are by transition-state theory, from each named method's energies on r²SCAN+rVV10's structures, with a value for each temperature. The spread is the range of the methods' logarithms. rev-vdW-DF2 and optB88-vdW are close kin, so their agreement shows little. Gases are ideal, with their translation, rigid rotation, symmetry number and spin. Calculated vibrations are r²SCAN+rVV10's harmonic ones, of the whole molecule and of the surface's light atoms that it engages. A small imaginary one counts as real, and any under 50 cm⁻¹ is raised to that. Estimated vibrations come from a rule of ours, which turns a gas's rigid motions into soft vibrations and is fitted to calculated ones, so their prefactors are only typical ones. On 919 calculated states, most of them outside that fit, it misses the free energy's thermal part by 12% on average (about 13-fold in a rate at 280 °C), and by far more with bulky ligands, so it's shifted to match a like calculated state where there is one. Where H₂ meets a precursor's fragment, the estimate for a top or an added product is instead the median of the like calculated ones, which misses those by 7% on average. Every site is taken to cover 0.2 nm², to match the calculated one, to ignore its neighbours and to trap each molecule that strikes it while it's empty. Desorption follows from that by detailed balance. “At once” marks a constant over kT/h, about 10¹³ s⁻¹, where this theory fails and no spread is given. A reaction's rate is how fast an unreacted site is converted for good, if that were its only reaction. A product can fall back until its by-product leaves, or until a further step uses it up, which is assumed to take a second. Only the time that a site spends unreacted is counted, so a rate can exceed that step's. An H atom that splits off an arriving molecule on a metal is assumed not to return. The rate includes the wait for a molecule, so it can't exceed the collisions, and methods that all reach that limit may still differ on the barrier. Tunnelling, other conformers and a weakly bound molecule's free gliding are left out, so the spread isn't the whole error. These are single steps on an ideal face, and not rates of growth.", "celsius": [150, 250, 350], "pressures_Pa": {"precursor": 10, "co-reactant": 100}}, "surfaces": {"Cu(111)": {"is": "bare Cu(111)", "work_function_eV": {"r²SCAN+rVV10": 4.93}}, "SiO₂": {"is": "amorphous SiO₂ with 4.1 OH per nm²", "note": "This is one patch of 1.5 nm² of one glass, whose sites differ from each other and from other patches'. It has strained small rings, and hollows about 5 Å deep.", "slab's_band_edges_from_the_vacuum_eV": {"r²SCAN+rVV10": {"highest_filled": -8.15, "lowest_empty": -1.93}, "HSE06-D3(BJ)": {"highest_filled": -9.09, "lowest_empty": -1.75}}}}, "precursor_on_the_clean_surfaces": {"Cu(111)": {"cell": "0.88 nm², 64 atoms before the gas, 4×4 k-points and 510 eV", "whole_molecule": {"shortest_distances_Å": {"its C to the face's Cu": 2.84}, "bader_charge_of_the_bound_molecule_e": 0.29, "binding_energy_eV": {"r²SCAN+rVV10": -1.14, "rev-vdW-DF2": -1.07, "optB88-vdW": -1.14, "spread": "0.07 eV (6%)"}, "vibrations": "calculated", "desorption": {"log10_prefactor_per_second_at_250_C": 17.0, "log10_rate_constant_per_second": {"r²SCAN+rVV10": [4.9, 7.2, 8.8], "rev-vdW-DF2": [5.7, 7.9, 9.3], "optB88-vdW": [4.9, 7.2, 8.8], "spread": [0.8, 0.7, 0.5]}}}, "fastest_reaction_by_r²SCAN+rVV10_at_250_C": {"equation": "CoCp₂ → C₁₀H₉Co* + H*, by C–H scission", "doubts": ["Some of these results are doubtful; see the notes after them."], "sort": "scission of one of its C–H bonds", "lengths_at_its_top_Å": {"C–H, parting": 1.6}, "bader_charge_of_the_gas's_atoms_at_its_end_e": -0.29, "barrier_eV": {"r²SCAN+rVV10": 1.01, "rev-vdW-DF2": 1.07, "optB88-vdW": 1.15, "spread": "0.14 eV (14%)"}, "top_eV": {"r²SCAN+rVV10": -0.13, "rev-vdW-DF2": 0.0, "optB88-vdW": 0.01, "spread": "0.14 eV (108%)"}, "reaction_energy_eV": {"r²SCAN+rVV10": -1.13, "rev-vdW-DF2": -0.85, "optB88-vdW": -0.84, "spread": "0.29 eV (26%)"}, "vibrations": "calculated", "log10_prefactor_per_second_at_250_C": 11.8, "notes_on_the_results": {"doubts": ["By r²SCAN+rVV10 at 250 °C its H could return within a second, so its rate holds only if that H is carried off.", "Its reaction energy is that of a lower form of the product, to which no way was calculated."]}}, "log10_rate_of_the_fastest_reaction_per_site_per_second": {"r²SCAN+rVV10": [0.8, 0.5, 0.2], "rev-vdW-DF2": [-0.6, -0.7, -0.8], "optB88-vdW": [-0.8, -0.8, -0.9], "spread": [1.6, 1.3, 1.1]}, "other_reactions": [{"equation": "CoCp₂ → Co(C₅H₅)* + C₅H₅*", "doubts": ["Some of these results are doubtful; see the notes after them."], "r²SCAN+rVV10": {"top_eV": 0.15, "reaction_energy_eV": -1.71}, "notes_on_the_results": {"doubts": ["Its saddle is DFT's version of a proposed path's top, and wasn't joined to the reactants and the product, so a higher one may lie on the way.", "On its path the molecule comes near its periodic image, so the values include that contact."]}}, {"equation": "CoCp₂ → CoC₅H₅* + C₅H₅*", "no_result": "DFT followed it, but its top, its product or its rate was unsound, so its values are left out. As calculated it wasn't clearly faster than those that are given, though it might be."}]}}, "co_reactant_on_the_clean_surface": {"Cu(111)": {"cell": "0.88 nm², 64 atoms before the gas, 4×4 k-points and 510 eV", "whole_molecule": {"shortest_distances_Å": {"its H to the face's Cu": 2.99}, "bader_charge_of_the_bound_molecule_e": -0.01, "binding_energy_eV": {"r²SCAN+rVV10": -0.04, "rev-vdW-DF2": -0.04, "optB88-vdW": -0.06, "spread": "0.02 eV"}, "vibrations": "calculated", "desorption": {"log10_prefactor_per_second_at_250_C": 11.4, "log10_rate_constant_per_second": {"r²SCAN+rVV10": [11.8, 11.7], "rev-vdW-DF2": [12.0, 11.8], "optB88-vdW": [11.8, 11.7, 11.6]}}}, "fastest_reaction_by_r²SCAN+rVV10_at_250_C": {"equation": "H₂ → H* + H*", "doubts": ["Some of these results are doubtful; see the notes after them."], "sort": "scission of its H–H bond", "lengths_at_its_top_Å": {"H–H, parting": 0.91}, "bader_charge_of_the_gas's_atoms_at_its_end_e": -0.6, "barrier_eV": {"r²SCAN+rVV10": 0.37, "rev-vdW-DF2": 0.57, "optB88-vdW": 0.68, "spread": "0.31 eV (84%)"}, "top_eV": {"r²SCAN+rVV10": 0.33, "rev-vdW-DF2": 0.53, "optB88-vdW": 0.62, "spread": "0.29 eV (88%)"}, "reaction_energy_eV": {"r²SCAN+rVV10": -0.73, "rev-vdW-DF2": -0.38, "optB88-vdW": -0.28, "spread": "0.45 eV (62%)"}, "vibrations": "calculated", "log10_prefactor_per_second_at_250_C": 9.6, "notes_on_the_results": {"doubts": ["By r²SCAN+rVV10 at 250 °C its H could return within a second, so its rate holds only if that H is carried off.", "Its reaction energy is that of a lower form of the product, to which no way was calculated."]}}, "log10_rate_of_the_fastest_reaction_per_site_per_second": {"r²SCAN+rVV10": [0.7, 1.4, 1.8], "rev-vdW-DF2": [-1.7, -0.6, 0.2], "optB88-vdW": [-2.8, -1.5, -0.6], "spread": [3.5, 2.9, 2.4]}}}, "comparison": {"about": "These are calculated steps on ideal slabs, and no forecast of whether or where a film grows, even where the methods agree. A rule that we built on such steps called 22 of 50 published cases of selective deposition rightly (44%), where always saying “no selectivity” gets 25. What follows comes from the same states as the rates above. The precursor's uptake is how often an empty site gains it for at least a second. Where the bound molecule stays that long, every collision is assumed to count, less any that a calculated saddle before that state turns back. Otherwise it's the collisions times the chance of its likeliest reaction that leaves its central atom there. It has a range where a product can fall back or carry that atom off, or where the whole molecule, if it ignored its neighbours, would fill most sites but leaves within a second, as the further step that uses that state up takes a second or no time. Where r²SCAN+rVV10 has a by-product leave within that second, its calculated exit is the further step, and gives no range.", "log10_of_the_precursor's_uptake_on_Cu(111)_over_that_on_SiO₂": {"r²SCAN+rVV10": [2.5, 1.6, 1.2], "rev-vdW-DF2": [6.7, 4.2, 2.6], "optB88-vdW": [2.2, 0.6, -0.5], "spread": [4.5, 3.6, 3.1]}, "at_250_C": "By r²SCAN+rVV10, on Cu(111) the precursor is taken up by reacting (CoCp₂ → C₁₀H₉Co* + H*, by C–H scission), at about 10^1 s⁻¹. On Cu(111) that holds only if the H that it loses doesn't return. On SiO₂ the precursor is taken up by reacting (O–H* + CoCp₂ → O–Co(C₅H₅)* + CpH), at about 10^-1 s⁻¹. Its calculated uptake is at least tenfold faster on Cu(111) by r²SCAN+rVV10 and rev-vdW-DF2, but within tenfold on the two by optB88-vdW."}, "run_times": {"about": "Measured hours of all the calculations that this pair draws on, most of which other records share. A card is a GPU.", "programs": ["dft", "dft", "PET-MAD-S 1.6.0", "simple-dftd3 1.7"], "r²SCAN+rVV10": {"core_hours": 1464.12, "card_hours": 0.27}, "rev-vdW-DF2": {"core_hours": 53.33}, "optB88-vdW": {"core_hours": 52.69}, "HSE06-D3(BJ)": {"core_hours": 49.64}, "ωB97M-V": {"core_hours": 105.04}, "searches, and other runs": {"core_hours": 222.98, "card_hours": 0.1}}}